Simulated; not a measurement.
{"formula": "YP5", "space_group": "P2_1/m", "property": "vacancy", "of": {"defect": "Y vacancy", "charge": 0}, "method": {"name": "r²SCAN supercell, relaxed in a fixed cell", "program": "dft", "known_error": "In 25 pure metals the vacancy's energy was 0.3 eV from the measured one on average and up to 1.1 eV off, and five vacancies other than O's in compounds with a gap were 0.2 to 1.1 eV too low; no alloy or metallic compound was checked, and of magnetic compounds only two oxides, whose O vacancies were 0.3 and 0.9 eV too high."}, "notes": ["It is in a supercell of 72 atoms that repeats every 11.4 Å.", "In the compound the chemical potential of Y is at most its element's, and wherever it is lower, the vacancy costs less by as much.", "This functional tends to spread electrons that may really be localised, with a distortion and a deep level, and no starting structure was made to localise a single one.", "Only the neutral defect was calculated, though in a crystal with a gap a charged one may cost less."], "caution": "Some of these results are doubtful; see the notes after them.", "values": {"formation_energy_with_its_atom_put_in_its_element_eV": 6.36, "the_same_with_no_atom_moved_eV": 7.41, "element_as": "hcp Y (space group P6_3/mmc, ferromagnetic in r²SCAN, unlike the real metal; the moments lower that metal by about 40 meV per Y atom)", "change_of_net_moment_muB": null}, "structure": {"cell": {"a": 4.97, "b": 9.419, "c": 5.367, "beta": 102.24}, "sites": [["Y", "2e", 0.003, 0.25, 0.3475], ["P", "2e", 0.2809, 0.25, 0.8936], ["P", "4f", 0.2881, 0.5287, 0.4035], ["P", "4f", 0.3847, 0.5919, 0.0456]], "relaxed_in": "r²SCAN", "starting_structure": "a calculated one from the Materials Project"}, "ground_state": {"method": "r²SCAN", "program": "dft", "energy_above_hull_meV_per_atom": 0, "magnetic_order": "none"}, "notes_on_the_results": {"notes": ["Relaxing moves the nearest atoms: 8 P by between 1.92 Å inwards and 0.14 Å outwards. That counts only the distance from the site, and the whole move is up to 3.75 Å. The distances that shorten by 0.4 Å or more, to under 3.6 Å, are 1 P–P from 5.72 to 2.29 Å, 1 P–P from 3.26 to 2.32 Å, 1 P–P from 3.72 to 2.33 Å, 1 P–P from 5.25 to 2.34 Å, 1 P–P from 5.52 to 3.12 Å and 2 P–P from 5.15 to 3.59 Å. One further P atom moves by 0.7 Å.", "It has no moment in this cell, where both spins share an odd number of electrons equally, though a lone vacancy would have at least one unpaired. The crystal's gap in r²SCAN is 0.33 eV, and the vacancy leaves 1.0 electrons in the conduction band or near it. Electrons or holes crowd the band of so small a cell, and an estimate of that, 0.27 eV, has been taken off the energy. Even so, the vacancy's energy can lie 0.5 eV from a lone one's.", "A learned potential (PET-OMat) gave DFT its first guess, and found no other low minimum by pushing the atoms around this vacancy. Eight further starting structures for DFT had a new bond between two of the vacancy's anions, or one anion moved into the empty site. One of the second kind gave the lowest form. Also relaxed: the same site from its first guess, 0.60 eV higher (its largest move is P's 0.31 Å); the same site from a starting structure with an anion in the empty site, 0.74 eV higher (its largest move is P's 3.34 Å, its shortest new contact is P–P at 2.30 Å and its highest filled level lies about 0.5 eV above the valence band); the same site from a starting structure with an anion in the empty site, 0.77 eV higher (its largest move is P's 3.73 Å, its shortest new contact is P–P at 2.32 Å and its highest filled level lies about 0.1 eV above the valence band); the same site from a starting structure with an anion in the empty site, 1.16 eV higher.", "The remaining notes are on the crystal's structure and ground state.", "In r²SCAN, a gap as narrow as this crystal's is often half the real one, or less."]}, "run_times": {"this_property": ["The learned potential PET-OMat, relaxations of a supercell with a vacancy (71 atoms, 1 defect position): 45 s on 16 vCPUs (AMD EPYC).", "r²SCAN relaxation in a fixed cell, 20 runs (8 k-points): from 35 s (71 atoms, 8 steps) to 96 s (71 atoms, 20 steps) on 16 vCPUs (AMD EPYC), summing to 19 min.", "r²SCAN single point, 23 runs (71 atoms): from 18 s (8 k-points) to 64 s (30 k-points) on 16 vCPUs (AMD EPYC), summing to 14 min.", "r²SCAN single point, 2 runs (12 atoms): 10 s (48 k-points) and 12 s (180 k-points) on 4 vCPUs (AMD EPYC).", "Together these used 9.2 vCPU-hours.", "Its runs, timed or not, include those on the perfect crystal, but not any shared ones behind its element's energy."]}}